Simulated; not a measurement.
{"formula": "TiAg4Zn5", "space_group": "P4/mmm", "property": "plasma frequency and Fermi velocity", "method": {"name": "r²SCAN", "program": "The DFT code and BoltzTraP2 26.3.1", "known_error": "In our tests on 28 metals, its plasma frequencies missed the measured ones by 13% in the median and were mostly too high, most of all in the magnets Fe and FeSn, at 1.7 and 2.6 times the measured."}, "notes": ["BoltzTraP2 interpolated the bands from 364 irreducible k-points. The sums over the Fermi surface are at 300 K, without spin–orbit coupling. The plasma frequency is Drude's, unscreened. All electrons are taken to have one mean free path λ, which isn't calculated. Correlations that make electrons heavier are left out.", "These are the figures of the magnetic order that is given, and can change much with that order.", "The remaining notes are on the crystal's structure and ground state.", "r²SCAN can give a metal moments that are too large, or that the real one lacks, and can choose the wrong order."], "caution": "The crystal's structure or ground state is in some doubt; see the notes after the results.", "values": {"plasma_frequency_eV": 6.28, "rms_fermi_velocity_1e5_m_per_s": 8.77, "resistivity_times_mean_free_path_1e-16_ohm_m2": 11.6, "lowest_plasma_frequency_eV": 5.8, "highest_plasma_frequency_eV": 6.51, "resistivity_times_mean_free_path_along_best_axis_1e-16_ohm_m2": 10.8, "resistivity_times_mean_free_path_along_worst_axis_1e-16_ohm_m2": 13.7, "spin_polarisation_of_current_percent": -7}, "structure": {"cell": {"a": 2.898, "c": 18.485}, "sites": [["Ti", "1a", 0, 0, 0], ["Ag", "2g", 0, 0, 0.201], ["Ag", "2g", 0, 0, 0.4003], ["Zn", "1d", 0.5, 0.5, 0.5], ["Zn", "2h", 0.5, 0.5, 0.1013], ["Zn", "2h", 0.5, 0.5, 0.3003]], "relaxed_in": "r²SCAN", "starting_structure": "a calculated one from the Alexandria database"}, "ground_state": {"method": "r²SCAN", "program": "dft", "energy_above_hull_meV_per_atom": 40, "magnetic_order": "ferromagnetic", "kind_of_order_is_decided_in_this_method": false}, "notes_on_the_results": {"notes": ["The plasma frequency is 6.51 eV in the ab plane and 5.80 along c, with a root mean square of 6.28.", "The resistivity times λ is 10.8 × 10⁻¹⁶ Ω m² in the ab plane and 13.7 along c, with a harmonic mean of 11.6.", "The mean plasma frequency is 4.29 eV for the majority spin and 4.59 eV for the minority spin, which add in squares. In these sums the two spins have 0.16 and 0.14 states per eV and atom, with root-mean-square velocities of 8.24 and 9.33 × 10⁵ m/s. With one relaxation time, the current's spin polarisation is 7%, in favour of the minority spin.", "The remaining notes are on the crystal's structure and ground state.", "The magnetic order is undecided, since the lowest states are too close to rank with confidence."]}, "run_times": {"this_property": ["r²SCAN single point with band energies, 5 runs (10 atoms, 1,152 k-points, spin-polarised): from 25 s (bands at 63 k-points) to 45 s (bands at 320 k-points) on 16 vCPUs (AMD EPYC), summing to 2.9 min.", "BoltzTraP2, band interpolation and Boltzmann transport, 3 runs (10 atoms, 17 bands): from 17 s (63 irreducible k-points) to 27 s (364 irreducible k-points) on 4 vCPUs (AMD EPYC), summing to 61 s.", "Together these used 51 vCPU-minutes."]}}